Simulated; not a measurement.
{"formula": "La2Pd7Al12", "space_group": "P-6", "property": "orbital make-up of the electronic states", "method": {"name": "r²SCAN, with Löwdin's projections of the states", "program": "our DFT code", "known_error": "In our tests on 61 crystals, our DFT code and VASP agreed within 0.05 eV on a centre and 1 point on a share nine times in ten, but another choice of orbitals often changes a share by 10 to 60% of itself, and typically moves a centre by 0.1 eV, or by 0.3 for an early metal's d and 0.7 for a metal's p."}, "notes": ["Our DFT code projects the states on free atoms' orbitals, made orthogonal by Löwdin's method, and our own script averages over energy, so counts and shares are approximate.", "A shell's centre is the mean energy of the middle 80% of its filled states, over all its element's atoms, and its marks are the means around their 10% and 90% points. Its count includes its share of the bonds, so a formally empty shell has one too.", "Energies are from the Fermi level, and states are counted down to −12 eV, or −17 for La 5d and Al 3p. A shell may have gaps between its marks, so its centre is a mean and needn't be a level. Weight in a distant band can pull a mark far out, and the centre too.", "Densities of states are of both spins, and are converged to about 5%, except beside narrow peaks and in dips. Those at the Fermi level are averaged over about 0.1 eV, so beside a steep edge they take in its tail.", "The rest of the states lies in shells that aren't named, such as most elements' outer s, or in no orbital, as between the atoms. Most metals' empty p shells aren't projected on, so their neighbours' counts and shares take in part of that weight.", "The d shell of La is wide enough to take in part of the neighbours' states, so its weight in the filled states and at the Fermi level can be too high.", "The f shell of La is empty in the free atom, so its count is mixed in from other states, and its weight in the filled states and at the Fermi level depends much on the projection."], "structure": {"cell": {"a": 9.932, "c": 4.23}, "sites": [["La", "1a", 0, 0, 0], ["La", "1d", "1/3", "2/3", 0.5], ["Pd", "1e", "2/3", "1/3", 0], ["Pd", "3j", 0.0168, 0.4556, 0], ["Pd", "3k", 0.2504, 0.2454, 0.5], ["Al", "3j", 0.1504, 0.7642, 0], ["Al", "3j", 0.3778, 0.2086, 0], ["Al", "3k", 0.0138, 0.28, 0.5], ["Al", "3k", 0.5482, 0.416, 0.5]], "relaxed_in": "r²SCAN", "starting_structure": "a calculated one from the Alexandria database"}, "values": {"filled_shells": {"La 5d": {"electrons_per_atom": 2.2, "centre_eV": -2.41, "lower_mark_eV": -6.2, "upper_mark_eV": -0.4}, "La 4f": {"electrons_per_atom": 0.2, "centre_eV": -1.9, "lower_mark_eV": -4.9, "upper_mark_eV": -0.3}, "Pd 4d": {"electrons_per_atom": 9.3, "centre_eV": -4.09, "lower_mark_eV": -5.6, "upper_mark_eV": -2.6}, "Al 3p": {"electrons_per_atom": 2.1, "centre_eV": -3.54, "lower_mark_eV": -7.5, "upper_mark_eV": -0.6}}, "states_at_the_fermi_level_per_eV_per_atom": 0.25, "mean_states_per_eV_per_atom_in_ranges_from_the_fermi_level": {"−1.5 to 0 eV": 0.39, "−0.3 to 0 eV": 0.35, "0 to 0.3 eV": 0.25, "0 to 1.5 eV": 0.29}, "shares_at_the_fermi_level_percent": {"Al 3p": 48, "La 5d": 21, "Pd 4d": 17, "La 4f": 2, "the rest": 13}, "states_at_the_fermi_level_per_eV_per_atom_of_its_element": {"La 5d": 0.55, "La 4f": 0.041, "Pd 4d": 0.13, "Al 3p": 0.22}}, "ground_state": {"method": "r²SCAN", "program": "our DFT code", "energy_above_hull_meV_per_atom": 14, "magnetic_order": "none"}, "notes_on_the_results": {"notes": ["Within 1.5 eV of the Fermi level the density of states, per eV and atom and averaged over about 0.1 eV, is highest (0.48) at −0.65 eV. Within 1.5 eV of the Fermi level it is lowest (0.18) at +1.10 eV."]}, "run_times": {"this_property": ["Our DFT code, r²SCAN single point with density of states (21 atoms, 144 k-points, 1,024-point k-mesh for the density of states): 72 s on 16 vCPUs (AMD EPYC)."]}}